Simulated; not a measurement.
{"formula": "KNaSnF6", "space_group": "Pna2_1", "property": "effective masses", "method": {"name": "r²SCAN without spin–orbit coupling or phonons, as the bare bands' conductivity masses, averaged over each edge's carriers at 300 K", "program": "The DFT code and BoltzTraP2 26.3.1", "known_error": "We have no test on bands as narrow as its holes', whose masses depend strongly on the functional, and whose real carriers often hop as small polarons, while in our tests the electrons' masses of 12 semiconductors were 8% off HSE06's."}, "notes": ["A carrier's mass is the harmonic mean over directions.", "The distance to the next band is the least at one k-point, among the states within 0.1 eV of the edge.", "A density-of-states mass gives the effective density of states at 300 K, and can lie under the conductivity mass where a band isn't parabolic.", "Values are capped at 50 mₑ. A heavier mass is only rough, and the interpolation's noise can make it far too light.", "Coordinates of k are in the reciprocal axes of the conventional cell.", "The remaining notes are on the crystal's structure and ground state.", "The gap of a halide in r²SCAN is typically 25 to 35% too narrow, by our tests."], "structure": {"cell": {"a": 11.779, "b": 5.977, "c": 8.11}, "sites": [["K", "4a", 0.0445, 0.0386, 0], ["Na", "4a", 0.1478, 0.5563, 0.2459], ["Sn", "4a", 0.1355, 0.5512, 0.7439], ["F", "4a", 0.0105, 0.2875, 0.282], ["F", "4a", 0.0408, 0.2814, 0.7027], ["F", "4a", 0.125, 0.6497, 0.5129], ["F", "4a", 0.141, 0.4538, 0.9763], ["F", "4a", 0.2092, 0.8342, 0.8069], ["F", "4a", 0.2198, 0.8996, 0.197]], "relaxed_in": "r²SCAN", "starting_structure": "a measured one from the Crystallography Open Database"}, "values": {"electron_mass_mₑ": 0.73, "electron_masses_by_direction_mₑ": {"along a": 0.7, "along b": 0.74, "along c": 0.75}, "electron_density_of_states_mass_mₑ": 0.72, "effective_density_of_conduction_states_at_300_K_per_cm3": 1.5e+19, "conduction_bottom_at": "Γ", "distance_to_the_next_conduction_band_eV": 0.62, "hole_mass_mₑ": "over 50", "hole_masses_by_direction_mₑ": {"along c": 34, "along b": "over 50", "along a": "over 50"}, "hole_density_of_states_mass_mₑ": 34, "effective_density_of_valence_states_at_300_K_per_cm3": 5e+21, "valence_top_at": "near k = (0.5, 0.5, 0.39)", "distance_to_the_next_valence_band_eV": 0.0}, "ground_state": {"method": "r²SCAN", "program": "dft", "energy_above_hull_meV_per_atom": 0, "magnetic_order": "none"}, "notes_on_the_results": {"notes": ["Holes, whose edge lies at a point near k = (0.5, 0.5, 0.39): 33.9 mₑ along c, 180 along b and 400 along a, with a harmonic mean of 80. Their density-of-states mass, with all bands and valleys, is 33.9 mₑ. At the edge's own wavevector, the next band lies 0.02 eV lower. Among the states within 0.1 eV of the edge, that vertical distance falls to zero."]}, "run_times": {"this_property": ["r²SCAN single point with band energies, 6 runs (36 atoms, 16 k-points): from 20 s (bands at 26 k-points) to 2.8 min (bands at 320 k-points) on 16 vCPUs (AMD EPYC), summing to 8.3 min.", "r²SCAN single point with band energies (36 atoms, 16 k-points, bands at 1 k-point): 28 s on 4 vCPUs (AMD EPYC).", "BoltzTraP2, band interpolation and Boltzmann transport (36 atoms, 27 bands, 276 irreducible k-points): 12 s on 4 vCPUs (AMD EPYC).", "Together these used 2.3 vCPU-hours."]}}